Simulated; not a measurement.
{"material": "amorphous SiO₂/largely crystalline HfO₂ with an oxide layer of 75% Sc and 25% Mo", "family": "dipole layers between amorphous silica and largely crystalline hafnia", "design": {"dopant": "Sc", "codopant": "Mo", "share": 25}, "added_cations_1e14_per_cm2": {"Mo": 1.81, "Sc": 5.44}, "method": "Learned potentials made this structure. NEP89 quenched the two films, and PET-MAD relaxed them, and then, with every mass set to 25 u, melted the middle of the stack at 5000 K, held it at 3200 K for 4.5 ps, cooled it to 1400 K in 9 ps and then to 100 K, and relaxed it. r²SCAN at 500 eV (PAW, Γ point, dipole correction) then relaxed it for up to 12 steps, towards 0.12 eV/Å. Atoms tagged 0 stayed where the potentials put them, and those tagged 2 moved as one body. The undoped stacks' and crystalline oxides' values were calculated beforehand in the DFT code, with the same PAW files. A threshold shift is the vacuum step of a blank, which is the same stack with a layer of HfO₂, less this stack's.", "check_against_measurements": "This method missed its check: for six elements, differences between mean shifts were 0.32 V off, where 0.25 was allowed and predicting no change gives 0.44. That supports a large change's direction, and not its size. The other quantities are unchecked. No measured shift was compared for Mo. Measured with Sc alone, in other stacks: −0.05 V for a whole film of its oxide, with fixed charge taken out (Adachi et al., ECS Transactions 11(4), 157, 2007).", "limits": "There is no silicon channel, gate metal or fixed charge, and the layer was put at the interface by hand. The potentials have no explicit long-range electrostatics. PET-MAD's energies favour large dipoles more than r²SCAN's do, so it probably exaggerates differences between layers. The slab's free faces can set its gap. The melt's height is fixed by an assumed volume for each oxide, which the added thickness mostly repeats.", "note": "This is one small glass. Its step scatters from glass to glass by 0.6 to 1.2 V, depending on the layer, so only the mean of many is a prediction. A state's shares are as the DFT code divides it among the atoms, and another division would give other shares.", "zero_of_the_shifts": "The blank only adds HfO₂ to HfO₂, which should shift nothing, yet its vacuum step lies 0.26 ± 0.05 V from that of the stack with no layer, for an unknown cause. So the zero of these shifts is unsure by about that much, and those from the blank were mostly more negative than the measured ones. This layer's mean shift is negative from the blank and positive from the stack with no layer, so the calculation doesn't show which way it moves a threshold.", "threshold_shift_of_all_cells_V": {"mean": -0.052, "standard_error": 0.078, "cells": 125, "mean_from_the_stack_with_no_layer": 0.204}, "r2SCAN": {"vacuum_step_hafnia_less_silica_eV": 0.601, "slab_gap_eV": 2.589, "highest_filled_state_shares": {"Si": 0.0, "O": 0.95, "Hf": 0.05, "Sc": 0.0, "Mo": 0.0}, "lowest_empty_state_shares": {"Si": 0.01, "O": 0.4, "Hf": 0.02, "Sc": 0.02, "Mo": 0.55}, "threshold_shift_V": -0.998, "largest_force_left_eV_per_angstrom": 0.071, "dopants": {"Mo": {"effective_coordination_number": 3.96, "oxygen_bond_angstrom": 1.776, "share_of_its_oxygens_on_Si": 0.12, "share_of_its_oxygens_on_Hf": 0.5}, "Sc": {"effective_coordination_number": 4.99, "oxygen_bond_angstrom": 2.065, "share_of_its_oxygens_on_Si": 0.33, "share_of_its_oxygens_on_Hf": 0.7}}, "Si_O_Si_bridges": 42, "oxygens_on_one_Si": 12, "O_O_bonds": 0}, "structure_from_the_learned_potentials": {"cell_angstrom": [10.5, 10.5, 30.0], "elements": "Si O O Si Si Si Si O O Si Si O Si O O O O O O Si O O Si O O O O Si O Si O Si O O O O O O Si O O O Si O Si O Si Si O Si O Si Si O O Si O O O O O O O Si O Si O O O O O O O O O O Hf O O O O O O Hf Hf O Hf Hf Hf Hf O Hf O O Hf Hf Hf O O O O O O Hf Hf O O O O O O O Hf O O Hf O O O O O Hf O Hf O O O O O O O Hf O Hf O Hf Hf O O O Hf O Hf Hf O O O O O O Sc Sc O O O Sc O Sc O Sc O O O Mo Mo O Sc", "tags": "11100111110010101000110110011010100010101011100001110010100110110111010111121121121111111211121121112122112111212211122121112212122112112111221111111111111111111111111", "positions_angstrom": [[8.884, 1.239, 13.29], [4.505, 4.424, 10.572], [3.748, 7.53, 10.773], [3.596, 3.694, 6.536], [5.059, 10.08, 8.356], [7.26, 3.527, 12.366], [0.14, 6.051, 18.596], [3.89, 5.836, 16.4], [10.098, 2.264, 12.863], [2.784, 6.752, 11.847], [6.963, 6.134, 8.123], [6.933, 4.547, 8.414], [9.766, 9.806, 11.143], [4.485, 0.013, 5.146], [7.115, 9.768, 18.453], [4.47, 0.942, 7.66], [2.266, 1.095, 12.498], [0.477, 1.61, 7.803], [4.698, 9.013, 7.208], [1.615, 8.083, 6.995], [6.201, 6.278, 14.916], [10.343, 5.918, 9.235], [4.222, 6.594, 6.489], [10.373, 4.137, 11.084], [7.613, 3.428, 10.806], [10.227, 4.294, 7.145], [6.672, 10.283, 8.522], [4.552, 8.892, 11.063], [4.992, 1.406, 12.209], [5.058, 1.201, 6.143], [8.516, 4.394, 12.975], [3.952, 9.093, 5.744], [10.028, 10.494, 9.676], [4.401, 7.62, 5.208], [2.312, 8.982, 5.786], [0.42, 6.954, 6.922], [3.294, 3.314, 12.603], [8.428, 6.353, 7.421], [4.306, 3.177, 9.528], [5.656, 6.439, 7.231], [0.534, 9.602, 12.07], [4.059, 3.789, 8.084], [3.507, 1.829, 11.816], [3.289, 2.131, 10.232], [7.112, 3.19, 9.274], [4.502, 2.638, 5.692], [7.608, 0.792, 7.624], [0.862, 3.185, 7.62], [8.03, 2.126, 8.495], [7.384, 7.797, 10.838], [2.017, 7.66, 12.873], [0.824, 4.93, 10.057], [9.959, 5.845, 7.662], [2.048, 3.235, 6.52], [8.833, 8.48, 10.802], [10.395, 0.1, 8.057], [6.976, 6.983, 9.51], [1.39, 3.783, 9.047], [3.802, 5.15, 5.888], [4.327, 9.831, 9.761], [3.648, 0.308, 14.731], [8.996, 0.065, 7.194], [0.72, 6.222, 15.881], [4.392, 4.465, 12.189], [0.916, 9.347, 7.796], [10.019, 3.9, 12.598], [5.721, 2.423, 9.456], [7.355, 6.775, 12.158], [6.688, 1.162, 6.308], [1.904, 5.744, 10.907], [2.917, 7.122, 7.404], [5.873, 4.185, 12.788], [1.347, 0.56, 20.284], [9.163, 7.502, 21.075], [6.566, 1.272, 19.967], [6.812, 0.221, 24.854], [5.725, 6.802, 17.074], [1.054, 0.634, 14.631], [8.742, 5.998, 23.214], [1.714, 3.11, 20.133], [1.747, 0.644, 17.584], [10.006, 3.957, 22.473], [6.291, 0.624, 15.424], [7.79, 4.208, 18.197], [0.149, 1.071, 16.272], [5.447, 3.206, 15.618], [0.773, 9.572, 18.878], [5.772, 5.565, 20.101], [0.232, 2.377, 21.374], [5.339, 5.798, 23.724], [0.291, 2.966, 15.877], [5.722, 2.22, 21.813], [6.782, 8.446, 20.685], [3.652, 9.389, 23.682], [5.627, 10.023, 19.96], [10.383, 5.898, 21.936], [7.678, 7.576, 22.508], [3.721, 7.727, 21.424], [9.382, 2.392, 19.906], [4.374, 0.244, 18.356], [6.724, 4.799, 24.698], [4.028, 9.433, 12.498], [0.444, 7.498, 22.978], [5.572, 9.84, 23.664], [2.953, 7.224, 19.668], [2.461, 8.579, 18.061], [7.486, 2.664, 22.764], [6.303, 6.071, 21.939], [7.19, 8.8, 14.296], [1.259, 8.276, 20.38], [2.064, 2.461, 22.599], [3.606, 3.019, 17.863], [2.816, 0.532, 22.427], [6.137, 7.868, 23.834], [5.877, 4.818, 17.672], [8.367, 0.946, 19.096], [3.846, 0.07, 20.792], [6.457, 0.253, 22.047], [4.698, 4.085, 22.701], [9.408, 9.807, 20.027], [3.585, 6.529, 24.226], [2.968, 4.027, 21.549], [6.731, 3.86, 19.992], [9.963, 4.83, 15.586], [8.62, 9.255, 23.125], [9.964, 0.789, 22.569], [8.707, 0.168, 12.122], [8.976, 2.385, 24.804], [2.196, 8.803, 15.383], [1.912, 5.624, 22.192], [4.532, 1.275, 23.25], [8.205, 8.068, 19.158], [3.766, 5.32, 20.118], [8.254, 0.913, 23.685], [7.865, 2.18, 17.565], [10.279, 9.225, 21.912], [8.378, 4.04, 23.899], [10.378, 5.425, 20.038], [9.675, 10.456, 17.642], [8.043, 4.198, 16.033], [2.535, 7.656, 22.982], [1.53, 9.588, 22.73], [2.986, 1.523, 19.295], [2.102, 9.62, 13.474], [8.97, 6.543, 14.572], [8.933, 0.983, 14.895], [6.173, 8.802, 11.218], [2.852, 3.535, 15.325], [4.924, 7.282, 18.872], [7.463, 2.14, 13.25], [5.265, 0.164, 13.73], [3.442, 9.989, 16.602], [1.74, 6.095, 18.348], [0.541, 4.408, 13.708], [5.055, 8.635, 16.387], [1.657, 2.507, 13.991], [9.71, 5.028, 17.69], [2.238, 7.127, 16.446], [4.184, 2.588, 20.565], [7.308, 2.324, 15.614], [7.513, 7.695, 17.049], [3.839, 5.848, 12.73], [10.096, 7.621, 18.397], [4.113, 3.954, 16.469], [7.431, 7.074, 13.982], [7.52, 6.164, 19.114], [6.849, 9.524, 16.41]]}, "structure_after_r2SCAN": {"cell_angstrom": [10.5, 10.5, 30.0], "elements": "Si O O Si Si Si Si O O Si Si O Si O O O O O O Si O O Si O O O O Si O Si O Si O O O O O O Si O O O Si O Si O Si Si O Si O Si Si O O Si O O O O O O O Si O Si O O O O O O O O O O Hf O O O O O O Hf Hf O Hf Hf Hf Hf O Hf O O Hf Hf Hf O O O O O O Hf Hf O O O O O O O Hf O O Hf O O O O O Hf O Hf O O O O O O O Hf O Hf O Hf Hf O O O Hf O Hf Hf O O O O O O Sc Sc O O O Sc O Sc O Sc O O O Mo Mo O Sc", "tags": "11100111110010101000110110011010100010101011100001110010100110110111010111121121121111111211121121112122112111212211122121112212122112112111221111111111111111111111111", "positions_angstrom": [[8.823, 1.157, 13.219], [4.496, 4.397, 10.563], [3.755, 7.46, 10.711], [3.596, 3.694, 6.536], [5.059, 10.08, 8.356], [7.233, 3.482, 12.359], [0.097, 5.802, 18.476], [3.834, 5.655, 16.291], [10.032, 2.181, 12.781], [2.783, 6.697, 11.795], [6.963, 6.134, 8.123], [6.933, 4.547, 8.414], [9.718, 9.764, 11.102], [4.485, 0.013, 5.146], [7.07, 9.521, 18.374], [4.47, 0.942, 7.66], [2.233, 1.044, 12.467], [0.477, 1.61, 7.803], [4.698, 9.013, 7.208], [1.615, 8.083, 6.995], [6.121, 6.146, 14.793], [10.338, 5.919, 9.232], [4.222, 6.594, 6.489], [10.32, 4.103, 11.033], [7.596, 3.422, 10.797], [10.227, 4.294, 7.145], [6.672, 10.283, 8.522], [4.53, 8.834, 11.021], [4.952, 1.334, 12.182], [5.058, 1.201, 6.143], [8.504, 4.32, 12.977], [3.952, 9.093, 5.744], [10.015, 10.478, 9.657], [4.401, 7.62, 5.208], [2.312, 8.982, 5.786], [0.42, 6.954, 6.922], [3.28, 3.268, 12.58], [8.428, 6.353, 7.421], [4.293, 3.155, 9.524], [5.656, 6.439, 7.231], [0.465, 9.57, 12.05], [4.059, 3.789, 8.084], [3.474, 1.785, 11.797], [3.273, 2.102, 10.207], [7.098, 3.184, 9.269], [4.502, 2.638, 5.692], [7.608, 0.792, 7.624], [0.862, 3.185, 7.62], [8.03, 2.126, 8.495], [7.358, 7.762, 10.827], [1.961, 7.606, 12.766], [0.798, 4.908, 10.049], [9.959, 5.845, 7.662], [2.048, 3.235, 6.52], [8.807, 8.434, 10.742], [10.395, 0.1, 8.057], [6.935, 6.99, 9.485], [1.39, 3.783, 9.047], [3.802, 5.15, 5.888], [4.309, 9.798, 9.738], [3.594, 0.144, 14.672], [8.996, 0.065, 7.194], [0.605, 6.083, 15.806], [4.37, 4.422, 12.18], [0.916, 9.347, 7.796], [9.991, 3.815, 12.541], [5.713, 2.407, 9.439], [7.339, 6.693, 12.089], [6.688, 1.162, 6.308], [1.908, 5.672, 10.883], [2.917, 7.122, 7.404], [5.852, 4.144, 12.772], [1.32, 0.262, 20.192], [9.091, 7.19, 20.956], [6.529, 1.014, 19.888], [6.743, -0.111, 24.74], [5.663, 6.594, 16.955], [1.003, 0.516, 14.587], [8.673, 5.666, 23.1], [1.657, 2.816, 20.026], [1.688, 0.442, 17.493], [9.937, 3.625, 22.358], [6.228, 0.458, 15.371], [7.737, 4.007, 18.081], [0.078, 0.927, 16.215], [5.361, 3.01, 15.47], [0.711, 9.322, 18.766], [5.702, 5.329, 19.97], [0.184, 2.047, 21.298], [5.271, 5.466, 23.609], [0.2, 2.818, 15.759], [5.638, 1.908, 21.734], [6.712, 8.127, 20.568], [3.584, 9.057, 23.568], [5.591, 9.746, 19.877], [10.316, 5.569, 21.825], [7.61, 7.244, 22.393], [3.656, 7.395, 21.31], [9.365, 2.096, 19.809], [4.343, -0.004, 18.257], [6.656, 4.467, 24.583], [3.976, 9.354, 12.441], [0.376, 7.166, 22.864], [5.503, 9.508, 23.549], [2.893, 6.951, 19.54], [2.393, 8.351, 17.941], [7.417, 2.332, 22.65], [6.236, 5.744, 21.819], [7.097, 8.708, 14.2], [1.199, 7.999, 20.246], [1.995, 2.129, 22.484], [3.593, 2.763, 17.761], [2.748, 0.2, 22.312], [6.069, 7.536, 23.72], [5.772, 4.592, 17.537], [8.306, 0.71, 18.989], [3.818, -0.21, 20.688], [6.389, -0.079, 21.932], [4.629, 3.752, 22.586], [9.353, 9.533, 19.914], [3.517, 6.197, 24.111], [2.913, 3.72, 21.422], [6.699, 3.647, 19.821], [9.864, 4.691, 15.478], [8.552, 8.923, 23.011], [9.896, 0.457, 22.455], [8.625, 0.113, 12.033], [8.908, 2.053, 24.689], [2.123, 8.643, 15.293], [1.844, 5.292, 22.077], [4.464, 0.943, 23.136], [8.161, 7.821, 19.054], [3.708, 5.039, 19.998], [8.185, 0.581, 23.57], [7.849, 1.976, 17.463], [10.212, 8.902, 21.806], [8.31, 3.708, 23.784], [10.332, 5.157, 19.909], [9.618, 10.227, 17.524], [7.948, 4.04, 15.919], [2.467, 7.324, 22.867], [1.462, 9.256, 22.616], [2.94, 1.266, 19.184], [2.056, 9.537, 13.434], [8.901, 6.453, 14.521], [8.877, 0.846, 14.804], [6.15, 8.768, 11.204], [2.768, 3.405, 15.289], [4.848, 7.051, 18.752], [7.415, 2.072, 13.199], [5.218, 0.048, 13.677], [3.388, 9.784, 16.531], [1.693, 5.839, 18.21], [0.533, 4.304, 13.636], [4.988, 8.43, 16.286], [1.588, 2.414, 13.979], [9.661, 4.79, 17.569], [2.171, 6.935, 16.318], [4.15, 2.312, 20.435], [7.232, 2.156, 15.54], [7.45, 7.504, 16.894], [3.83, 5.818, 12.707], [10.038, 7.366, 18.282], [4.085, 3.762, 16.403], [7.37, 6.983, 13.925], [7.426, 5.943, 18.914], [6.772, 9.339, 16.344]]}, "run_times": ["melt and quench of 2 cells with the learned potential PET-MAD, 64 runs (167 atoms): 2,486 to 5,265 s each on 4 vCPUs (AMD EPYC, Intel Xeon).", "r²SCAN relaxation, 127 runs (167 atoms): 100 to 968 s each on 16 vCPUs (AMD EPYC, Intel Xeon).", "HSE06 single point, 4 runs (167 atoms): 435 to 449 s each on 16 vCPUs (AMD EPYC)."]}